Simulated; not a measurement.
{"formula": "C16H10HgN4S4", "space_group": "C2", "property": "refractive index and optical absorption", "method": {"name": "r²SCAN+rVV10 by independent particles, moved to HSE06's gap, without excitons, local fields, phonons or spin–orbit coupling", "program": "dft", "known_error": "In our tests on three crystals of molecules or rare-gas atoms the refractive index was 6 to 9% too high, partly because their relaxed cells are denser than the measured ones."}, "notes": ["Local fields, which are strong in a molecule or a molecular ion, would lower the index most along its bonds, and can halve the birefringence. If p, d or f levels of Hg form a band edge, spin–orbit coupling mixes them, which can brighten a weak or forbidden transition, though not one that parity forbids, and can shrink the spread between polarisations.", "The onsets rest on HSE06's gap, which is too narrow in such crystals, and leave out excitons, which lower a real edge and so take back much of that error, or reverse it. In our two tests, that gap lay 0.3 and 0.4 eV above the measured edge of absorption.", "Coordinates of k are in the reciprocal axes of the conventional cell.", "The remaining notes are on the crystal's structure and ground state.", "In a crystal of molecules, the gap in r²SCAN+rVV10 was typically 35 to 45% narrower than by G₀W₀ in our tests."], "values": {"refractive_index_at_long_wavelengths": 2.0, "electronic_permittivity": 3.98, "refractive_index_at_589_nm": 2.08, "refractive_index_at_589_nm_by_polarisation": {"nearly perpendicular to the bc plane": 1.93, "along b": 1.96, "at 5° from c": 2.34}, "birefringence_at_long_wavelengths": 0.344, "birefringence_at_589_nm": 0.409, "abbe_number": 15, "onset_of_direct_absorption_at_1_per_μm_eV": 3.83, "onset_above_band_gap_eV": 0.39, "onset_of_direct_absorption_at_10_per_μm_eV": 3.96, "direct_absorption_at_589_nm_per_μm": 0, "efficiency_of_an_ideal_solar_cell_0.5_μm_thick_by_direct_absorption_percent": 0.6}, "structure": {"cell": {"a": 22.674, "b": 4.938, "c": 8.011, "beta": 108.87}, "sites": [["Hg", "2a", 0, -0.0099, 0], ["C", "4c", 0.0619, 0.2438, 0.3523], ["C", "4c", 0.1253, 0.5564, 0.3137], ["C", "4c", 0.1306, 0.701, 0.0228], ["C", "4c", 0.1512, 0.7297, 0.2066], ["C", "4c", 0.1528, 0.8728, 0.9196], ["C", "4c", 0.1955, 0.9282, 0.2852], ["C", "4c", 0.1958, 0.0733, -0.0017], ["C", "4c", 0.2176, 0.0987, 0.1812], ["N", "4c", 0.08, 0.3726, 0.2333], ["N", "4c", 0.1432, 0.5774, 0.4872], ["H", "4c", 0.0978, 0.541, 0.9627], ["H", "4c", 0.1369, 0.8498, 0.7774], ["H", "4c", 0.2119, 0.9492, 0.4276], ["H", "4c", 0.2132, 0.2077, 0.9177], ["H", "4c", 0.252, 0.2511, 0.2434], ["S", "4c", 0.0059, 0.9921, 0.3009], ["S", "4c", 0.1026, 0.3598, 0.5619]], "relaxed_in": "r²SCAN+rVV10", "starting_structure": "a measured one from the Crystallography Open Database"}, "ground_state": {"method": "r²SCAN+rVV10", "program": "dft", "energy_above_hull_meV_per_atom": 232, "magnetic_order": "none"}, "notes_on_the_results": {"notes": ["Every transition is moved up by 0.75 eV, which makes the least direct gap 3.44 eV, as in HSE06. That is also its band gap.", "The transition across r²SCAN+rVV10's least direct gap, at the zone-boundary point k = (0.5, 0.5, 0), is weak: its Kane energy 2|p|²/m is 0.06 eV, as a mean over polarisations. The first transition at that point whose mean Kane energy is 1 eV or more lies 0.72 eV higher.", "Direct absorption that is under 1 per μm, but can still matter in a thick piece, begins at the least direct gap of 3.44 eV.", "Some polarisation reaches 1 per μm at 3.81 eV, and at 3.99 eV all of them do, a spread of 0.18 eV. The first polarisation lies nearly perpendicular to the ab plane and the last at 7° from a, 87° apart.", "Up to 10 eV, the mean ε₂, smoothed by 0.1 eV, has 5 peaks, of which the lowest in energy and the most prominent are 3.1 at 4.2 eV, 8.5 at 4.8 eV, 3.8 at 6.1 eV and 2.9 at 8.8 eV."]}, "run_times": {"this_property": ["HSE06 single point with band energies (35 atoms, 30 k-points, bands at 6 k-points): 70 s on 16 vCPUs (Intel Xeon).", "r²SCAN+rVV10 single point with independent-particle optics (35 atoms, 36 k-points, 165 bands, k·p interpolation between the k-points): 40 s on 16 vCPUs (Intel Xeon).", "r²SCAN+rVV10 single point with independent-particle optics (35 atoms, 36 k-points, 1 k-point for the optics, 53 empty bands): 42 s on 16 vCPUs (Intel Xeon).", "Together these used 41 vCPU-minutes."]}}